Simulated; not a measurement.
{"formula": "Sr4Al3Si", "space_group": "Pmm2", "property": "magnetic moments under pressure", "method": {"name": "r²SCAN, from cells of slightly less and more volume with the shape and atoms relaxed, at 0 K", "program": "dft", "known_error": "In our tests of r²SCAN on three strongly magnetic metals, the net moment's fall with pressure was within 12% of the measured one in two of them, but three times too small in YFe₂, and in 29 crystals whose d ln m/d ln V was 1 or more, another meta-GGA found no magnetic order in half, and typically differed by a factor of two in the rest."}, "caution": "Some of these results are doubtful; see the notes after them.", "structure": {"cell": {"a": 4.411, "b": 4.824, "c": 12.085}, "sites": [["Sr", "1a", 0, 0, 0], ["Sr", "1b", 0, 0.5, 0.4965], ["Sr", "1c", 0.5, 0, 0.2761], ["Sr", "1d", 0.5, 0.5, 0.7891], ["Al", "1a", 0, 0, 0.7007], ["Al", "1b", 0, 0.5, 0.1943], ["Al", "1c", 0.5, 0, 0.5836], ["Si", "1d", 0.5, 0.5, 0.0752]], "relaxed_in": "r²SCAN", "starting_structure": "a calculated one from the Alexandria database"}, "values": {"log_moment_slope_with_log_volume": null, "hydrostatic_bulk_modulus_GPa": null}, "ground_state": {"method": "r²SCAN", "program": "dft", "energy_above_hull_meV_per_atom": 51, "magnetic_order": "ferromagnetic", "kind_of_order_is_decided_in_this_method": false}, "notes_on_the_results": {"notes": ["Under pressure the cell's shape doesn't follow smoothly, so the numbers that follow may be far off, and don't count as results. With 2% less and more volume (steps of 0.02 in ln V), and the shape and atoms relaxed, in the same magnetic order, the pressure changes by +0.79 and −0.88 GPa, which is a bulk modulus of 41.7 GPa. Each 1% of volume changes a by 0.29%, b by 0.90% and c by −0.19%. The moments are lost when squeezed, so no slope is given. From the squeezed cell to the stretched one, the integral of the spin density's size is 0.000, 0.073 and 0.105 μB per atom.", "Its elastic constants didn't settle whether the structure is mechanically stable, and these results are for it with its symmetry kept.", "The remaining notes are on the crystal's structure and ground state.", "The magnetic order is undecided, since no order with opposed spins was tried. DFT often gives a metal weak moments that the real one lacks, so this one's may not be real."]}, "run_times": {"this_property": ["r²SCAN relaxation in a fixed cell, 8 runs (8 atoms, 336 k-points, spin-polarised): from 24 s to 1.9 min (both of those: 3 steps) on 16 vCPUs, summing to 8.8 min."]}}